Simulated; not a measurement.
{"formula": "BaSr2CaCu", "space_group": "P4/mmm", "property": "Bader charges", "method": {"name": "r²SCAN, with Bader's analysis of the density", "program": "our DFT code", "known_error": "In our tests on over 100 crystals, our DFT code's and VASP's mean charges of an element differed by 0.01 e in the median, and by about 0.3 e at most, in perchlorates, where our DFT code's match a calculation with all the electrons."}, "notes": ["A Bader charge is not an oxidation state: in a salt it's usually smaller, and in an alloy it also counts how the atoms share the space.", "Our own script averages the atoms' charges, and gives any maximum of the density on a bond between two like atoms of a non-metal or metalloid to those atoms.", "Electrons between the atoms, as in an electride, count as an atom's unless the density has a maximum there."], "structure": {"cell": {"a": 6.157, "c": 6.215}, "sites": [["Ba", "1a", 0, 0, 0], ["Sr", "2e", 0, 0.5, 0.5], ["Ca", "1c", 0.5, 0.5, 0], ["Cu", "1b", 0, 0, 0.5]], "relaxed_in": "r²SCAN", "starting_structure": "a calculated one from the Alexandria database"}, "values": {"mean_charges_e": {"Ba": 0.85, "Sr": 1.02, "Ca": -0.97, "Cu": -1.91}, "mean_basin_volumes_Å3": {"Ba": 40.8, "Sr": 32.6, "Ca": 81.1, "Cu": 48.7}}, "ground_state": {"method": "r²SCAN", "program": "our DFT code", "energy_above_hull_meV_per_atom": 97, "magnetic_order": "none"}, "run_times": {"this_property": ["Our DFT code, r²SCAN single point with Bader charges (5 atoms, 360 k-points): 26 s on 4 vCPUs (Intel Xeon)."]}}